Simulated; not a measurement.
{"formula": "La12Ni5In", "space_group": "Immm", "property": "relaxed structure and formation energy", "method": {"name": "r²SCAN", "program": "dft", "known_error": "On alloys and other crystals with few anions or none in our tests, it missed measured formation enthalpies by 0.05 eV per atom and volumes by 1.5% on average. Its competing phases and elements may have used any of our builds. Put on one zero, their energies agreed within 0.13 meV per atom in nine of ten, but about one magnetic run in fifty ended in another state."}, "notes": ["A learned potential took the relaxation's first steps, and DFT finished it. No distortion of lower symmetry was looked for, except any that an order of spins or orbitals brings, so the crystal may be unstable against one.", "The hull is built from a list of measured and predicted phases of these elements, in the same method. Most of those were relaxed by a learned potential and then loosely by DFT, which in a few left the potential's cell as it was.", "In our tests the cohesive energies of 22 transition metals missed by 0.4 eV per atom on average, and a compound carries its elements' errors in proportion.", "The states at the Fermi level are averaged over about 0.1 eV.", "A label such as La1 counts that element's sites, in the structure's order.", "The formation energy is relative to double hcp La, ferromagnetic fcc Ni and tetragonal In.", "Our list of phases has no other structure of this formula, so none was compared."], "structure": {"cell": {"a": 9.803, "b": 10.108, "c": 10.547}, "sites": [["La", "8l", 0, 0.1858, 0.1964], ["La", "8m", 0.3122, 0, 0.3272], ["La", "8n", 0.3093, 0.1778, 0], ["Ni", "2a", 0, 0, 0], ["Ni", "4g", 0, 0.3671, 0], ["Ni", "4j", 0.5, 0, 0.1275], ["In", "2c", 0.5, 0.5, 0]], "relaxed_in": "r²SCAN", "before_relaxation": {"source": "a calculated one from the Alexandria database", "space_group": "Immm", "cell": {"a": 9.786, "b": 10.113, "c": 10.566}, "sites": [["La", "8l", 0, 0.1856, 0.2007], ["La", "8m", 0.3113, 0, 0.3265], ["La", "8n", 0.3059, 0.1789, 0], ["Ni", "2a", 0, 0, 0], ["Ni", "4g", 0, 0.366, 0], ["Ni", "4j", 0.5, 0, 0.126], ["In", "2c", 0.5, 0.5, 0]]}}, "values": {"formation_energy_eV_per_atom": -0.275, "energy_above_hull_meV_per_atom": 0, "cohesive_energy_eV_per_atom": 4.32, "band_gap_eV": 0.0, "states_at_fermi_level_per_eV_per_atom": 0.89, "unenhanced_sommerfeld_coefficient_mJ_per_K2_per_mol_of_atoms": 2.09, "density_g_per_cm3": 6.59, "volume_Å3_per_atom": 29.03, "magnetic_order": "none", "dimensions_of_bonding": 3, "is_polar": false, "nearest_neighbours_Å": {"Ni–Ni": 2.69, "La–Ni": 2.77, "La–In": 3.56}, "neighbours": {"La1": "2 Ni at 2.77 and 2.80 Å (84° apart), 9 La at 3.67 to 3.96 Å and 1 In at 3.71 Å [1 more Ni at 3.68 Å]", "La2": "3 Ni (1 at 2.80 and 2 at 2.92 Å), 1 In at 3.56 Å and 10 La at 3.64 to 3.92 Å", "La3": "4 Ni (2 at 2.92, 1 at 3.52 and 1 at 3.59 Å, the nearest two 55° apart), 10 La at 3.59 to 3.96 Å and 1 In at 3.76 Å", "Ni1": "8 La (4 at 2.80 and 4 at 3.52 Å)", "Ni2": "1 Ni at 2.69 Å and 8 La (2 at 2.77, 4 at 2.92 and 2 at 3.59 Å)", "Ni3": "1 Ni at 2.69 Å and 6 La (2 at 2.80 and 4 at 2.92 Å)", "In": "12 La (4 at 3.56, 4 at 3.71 and 4 at 3.76 Å) [icosahedron]"}, "lowest_mixture_of_other_formulas": [{"formula": "La12Ni6In", "space_group": "Im-3", "share_of_atoms": 0.642, "formation_energy_eV_per_atom": -0.293, "structure_is_by_analogy": true}, {"formula": "La3Ni", "space_group": "Pnma", "share_of_atoms": 0.271, "formation_energy_eV_per_atom": -0.167, "structure_is_from": "the Materials Project"}, {"formula": "La8NiIn3", "space_group": "P6_3mc", "share_of_atoms": 0.087, "formation_energy_eV_per_atom": -0.447, "structure_is_by_analogy": true}], "energy_above_that_mixture_meV_per_atom": -3}, "notes_on_the_results": {"notes": ["The relaxed crystal is itself among the listed phases, one from Alexandria.", "No lower state came from starting with parallel or opposed spins."]}, "run_times": {"relaxation_and_ground_state": ["The learned potential PET-OMat, first guess at the structure, which DFT may not use (18 atoms): 7 s on 4 vCPUs (AMD EPYC).", "r²SCAN single point, 2 runs (18 atoms): 41 s (72 k-points, light settings) and 75 s (3×3×3 k-mesh, spin-polarised) on 4 vCPUs (AMD EPYC).", "r²SCAN single point, 19 runs (18 atoms): from 13 s to 49 s (both of those: 72 k-points, spin-polarised, light settings) on 16 vCPUs, summing to 7.8 min.", "r²SCAN relaxation (18 atoms, 96 k-points, 5 steps): 24 s on 16 vCPUs (AMD EPYC).", "r²SCAN single point with band energies (18 atoms, 96 k-points, bands at 107 k-points): 57 s on 16 vCPUs (Intel Xeon).", "Together these used 2.6 vCPU-hours."]}}